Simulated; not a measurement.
{"formula": "Pd2Si", "space_group": "P4/nmm", "property": "Bader charges", "method": {"name": "r²SCAN, with Bader's analysis of the density", "program": "our DFT code", "known_error": "In our tests on over 100 crystals, our DFT code's and VASP's mean charges of an element differed by 0.01 e in the median, and by about 0.3 e at most, in perchlorates, where our DFT code's match a calculation with all the electrons."}, "notes": ["Sites are numbered by element in the order of the structure's list, and are given only where an element's atoms differ by 0.05 e or more.", "A Bader charge is not an oxidation state: in a salt it's usually smaller, and in an alloy it also counts how the atoms share the space.", "Our own script averages the atoms' charges, and gives any maximum of the density on a bond between two like atoms of a non-metal or metalloid to those atoms.", "Electrons between the atoms, as in an electride, count as an atom's unless the density has a maximum there."], "values": {"mean_charges_e": {"Pd": -0.42, "Si": 0.85}, "charges_of_unlike_sites_e": {"Pd1": -0.52, "Pd2": -0.32}, "mean_basin_volumes_Å3": {"Pd": 16.3, "Si": 11.1}}, "structure": {"origin_choice": 2, "cell": {"a": 3.756, "c": 6.209}, "sites": [["Pd", "2a", 0.75, 0.25, 0], ["Pd", "2c", 0.25, 0.25, 0.375], ["Si", "2c", 0.25, 0.25, 0.7465]], "relaxed_in": "r²SCAN", "starting_structure": "a calculated one from the Alexandria database"}, "ground_state": {"method": "r²SCAN", "program": "our DFT code", "energy_above_hull_meV_per_atom": 62, "magnetic_order": "none"}, "notes_on_the_results": {"notes": ["The remaining notes are on the crystal's structure and ground state.", "The crystal lies 62 meV per atom above another structure of this formula, a measured one (COD 9017376) in space group P-62m."]}, "run_times": {"this_property": ["Our DFT code, r²SCAN single point with Bader charges (6 atoms, 968 k-points): 17 s on 4 vCPUs (AMD EPYC)."]}}